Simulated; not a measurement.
{"guest": "Mn", "face": "Ir(100)", "about": "Mn in place of Ir, from the face inwards. That bears on whether it gathers at the face of a growing film of Ir, or is buried in it. The real clean face rebuilds into a denser layer, for which this cell has no room.", "method": "Plane-wave PAW DFT in VASP 6.6.1, with its usual datasets at 450 eV. rev-vdW-DF2 made the structures, from the proposals of the learned potential PET-MAD. RPBE, BEEF-vdW and r²SCAN+rVV10 are single points on those, with all lengths scaled to each one's own lattice. The face is an ideal one, in a small cell with no other defect, and energies are electronic unless they say otherwise. The slab is Ir48, 9.6 Å thick with its lowest 16 atoms held, in a cell of 0.60 nm² by 23.2 Å. Its k-mesh is 3×3 for structures and 5×5 for energies, which are extrapolated from a Gaussian smearing of 0.2 eV, and have a dipole correction. The guest's runs have spin, starting with a moment on the guest or from another method's orbitals, and rev-vdW-DF2's nonlocal term has its form for spin. Against rev-vdW-DF2's, lengths are +0.7% in RPBE, +0.6% in BEEF-vdW, -0.4% in r²SCAN+rVV10. The guest is counted from a free Mn atom, in the gas, and the atom that it replaces from solid Ir.", "search": "One Ir atom was replaced in each of 3 of its planes. At each site, PET-MAD relaxed 32 starts up to 1.5 Å off the site, and DFT the lowest one or two that stayed within 2.4 Å of it and left the other atoms on theirs. Any structure in which whole planes of the film had slid was set aside, even if lower, since these values are for the unfaulted film. The guest may be lower between the atoms, on top of the face, or where a neighbour has filled the site, none of which is sought here, and nor is any barrier.", "known_errors": ["Our check against measurements, mostly quoted ones, had only lone atoms in pure metals, with no halogen and only two on a lattice site. It added the interstitials' zero-point energies. For the deepest H's energy against the enthalpy of solution in the bulk, in 14 cases (H), rev-vdW-DF2 was off by a mean 0.11 eV (24% of their mean size), and by 21% in the changes between them, which met our mark. The first figure is 42% in RPBE, 52% in BEEF-vdW and 23% in r²SCAN+rVV10. For the face's state against the deepest, beside the enthalpy of segregation, in 15 cases (C, S, Si and H), rev-vdW-DF2 was off by a mean 0.29 eV (23% of their mean size), and by 56% in the changes between them, which missed our mark. The first figure is 25% in RPBE, 25% in BEEF-vdW and 30% in r²SCAN+rVV10. Those on a lattice site were off by 0.70 eV (50%) and 0.75 eV (79%), against measurements that we had marked beforehand as weak.", "In random samples, the differences between a case's states and tops moved by a mean 0.01 eV (1% of their mean size) and at most 0.10 eV, in 174 cases, with two more k-points each way in rev-vdW-DF2. Lone atoms' formation energies then moved by a mean 0.01 eV (1% of their mean size) and at most 0.14 eV, in 171 cases. The Bader charges' grid wasn't tested.", "Our DFT code, a second code with its own datasets, differed on the energies between states and tops by a mean 0.02 eV (1% of their mean size) and at most 0.14 eV, in 122 cases, and in r²SCAN+rVV10 by a mean 0.02 eV (1% of their mean size) and at most 0.15 eV, in 122 cases. It didn't repeat the formation energies.", "On lattice sites, a larger slab moved those differences in rev-vdW-DF2 by a mean 0.11 eV (13% of their mean size) and at most 0.53 eV, in 18 cases, and the formation energies by a mean 0.09 eV (5% of their mean size) and at most 0.59 eV, in 20 cases.", "Between the atoms, a larger slab moved those differences in rev-vdW-DF2 by a mean 0.08 eV (4% of their mean size) and at most 0.37 eV, in 9 cases, and the formation energies by a mean 0.05 eV (4% of their mean size) and at most 0.20 eV, in 9 cases.", "With three times the starts, on the same potential, 1 of 119 states and 1 of 15 tops were new or over 0.05 eV lower."], "sites": [{"site_under_the_outermost_atoms_Å": 0.0, "the_guest_lies": "in the site", "formation_energy_eV": {"rev-vdW-DF2": -4.54, "RPBE": -3.99, "BEEF-vdW": -4.07, "r²SCAN+rVV10": -4.64, "range": "0.65 eV, 15% of their mean size", "signs": "agree"}, "energy_over_that_at_3.8_Å_eV": {"rev-vdW-DF2": -0.17, "RPBE": -0.19, "BEEF-vdW": -0.22, "r²SCAN+rVV10": -0.4, "range": "0.23 eV, 94% of their mean size", "signs": "agree"}, "in_rev-vdW-DF2": {"move_off_the_site_Å": 0.1, "height_over_the_clean_face's_outermost_atoms_Å": 0.1, "nearest_neighbours_Å": {"Ir": [2.69, 2.69, 2.69, 2.69, 2.76, 2.76, 2.76, 2.76]}, "bader_charge_e": 0.76, "largest_move_of_a_film_atom_Å": 0.03, "change_of_the_cell's_moment_μB": 3.0, "it_and_its_neighbours_Å": "Mn 0.00 0.00 0.10; Ir 0.00 -1.91 -1.80; Ir -1.91 0.00 -1.80; Ir 0.00 1.91 -1.80; Ir 1.91 0.00 -1.80; Ir 1.95 1.95 0.00; Ir -1.95 1.95 0.00; Ir 1.95 -1.95 0.00; Ir -1.95 -1.95 0.00"}}, {"site_under_the_outermost_atoms_Å": 1.8, "the_guest_lies": "in the site", "formation_energy_eV": {"rev-vdW-DF2": -4.62, "RPBE": -4.03, "BEEF-vdW": -4.09, "r²SCAN+rVV10": -4.43, "range": "0.59 eV, 14% of their mean size", "signs": "agree"}, "energy_over_that_at_3.8_Å_eV": {"rev-vdW-DF2": -0.24, "RPBE": -0.22, "BEEF-vdW": -0.24, "r²SCAN+rVV10": -0.19, "range": "0.05 eV, 22% of their mean size", "signs": "agree"}, "in_rev-vdW-DF2": {"move_off_the_site_Å": 0.0, "height_over_the_clean_face's_outermost_atoms_Å": -1.82, "nearest_neighbours_Å": {"Ir": [2.59, 2.59, 2.59, 2.59, 2.72, 2.72, 2.72, 2.72, 2.73, 2.73, 2.73, 2.73]}, "bader_charge_e": 0.81, "largest_move_of_a_film_atom_Å": 0.06, "change_of_the_cell's_moment_μB": 1.9, "it_and_its_neighbours_Å": "Mn 0.00 0.00 -1.82; Ir 1.89 0.00 -0.04; Ir 0.00 1.89 -0.04; Ir -1.89 0.00 -0.04; Ir 0.00 -1.89 -0.04; Ir 0.00 -1.92 -3.76; Ir 1.92 0.00 -3.76; Ir -1.92 0.00 -3.75; Ir 0.00 1.92 -3.76; Ir -1.93 -1.93 -1.84; Ir 1.93 1.93 -1.84; Ir 1.93 -1.93 -1.84; Ir -1.93 1.93 -1.84"}}, {"site_under_the_outermost_atoms_Å": 3.8, "the_guest_lies": "in the site", "formation_energy_eV": {"rev-vdW-DF2": -4.37, "RPBE": -3.81, "BEEF-vdW": -3.84, "r²SCAN+rVV10": -4.24, "range": "0.56 eV, 14% of their mean size", "signs": "agree"}, "in_rev-vdW-DF2": {"move_off_the_site_Å": 0.02, "height_over_the_clean_face's_outermost_atoms_Å": -3.79, "nearest_neighbours_Å": {"Ir": [2.7, 2.7, 2.7, 2.7, 2.72, 2.72, 2.72, 2.72, 2.72, 2.72, 2.72, 2.72]}, "bader_charge_e": 0.78, "largest_move_of_a_film_atom_Å": 0.03, "change_of_the_cell's_moment_μB": 1.8, "it_and_its_neighbours_Å": "Mn 0.00 0.00 -3.79; Ir -1.92 0.00 -5.69; Ir 0.00 1.92 -5.69; Ir 1.92 0.00 -5.69; Ir 0.00 -1.92 -5.69; Ir 1.92 1.92 -3.78; Ir -1.92 1.92 -3.78; Ir 1.92 -1.92 -3.78; Ir -1.92 -1.92 -3.78; Ir 0.00 1.91 -1.85; Ir -1.91 0.00 -1.85; Ir 1.91 0.00 -1.85; Ir 0.00 -1.91 -1.85"}}], "run_times": ["rev-vdW-DF2 single points on a crystal at several volumes in VASP (1 atoms): 359 s on 16 vCPUs (AMD EPYC).", "RPBE single points on a crystal at several volumes in VASP (1 atoms): 35 s on 16 vCPUs (AMD EPYC).", "BEEF-vdW single points on a crystal at several volumes in VASP (1 atoms): 226 s on 16 vCPUs (Intel Xeon).", "r²SCAN+rVV10 single points on a crystal at several volumes in VASP (1 atoms): 80 s on 16 vCPUs (AMD EPYC).", "a search with the learned potential PET-MAD, 4 runs (48 atoms): 39 to 55 s each on 16 vCPUs (AMD EPYC, Intel Xeon).", "rev-vdW-DF2 relaxation of a slab in VASP, with the learned potential PET-MAD choosing the steps, 5 runs (48 atoms): 438 to 2,089 s each on 16 vCPUs (AMD EPYC).", "rev-vdW-DF2 single point on a slab in VASP, with Bader's charges by critic2, 4 runs (48 atoms): 439 to 1,726 s each on 16 vCPUs (AMD EPYC, Intel Xeon).", "RPBE, BEEF-vdW and r²SCAN+rVV10 single points on a slab in VASP, 4 runs (48 atoms): 2,249 to 7,120 s each on 16 vCPUs (AMD EPYC).", "rev-vdW-DF2 test for spin in VASP (48 atoms): 1,022 s on 16 vCPUs (AMD EPYC).", "rev-vdW-DF2 relaxation of a molecule, and its single points in four functionals, in VASP, 2 runs (1 to 2 atoms): 132 to 882 s each on 16 vCPUs (AMD EPYC)."]}